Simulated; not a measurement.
{"formula": "Ba2Pd2Sn", "space_group": "Immm", "property": "Mössbauer parameters", "of": {"nucleus": "119Sn"}, "method": {"name": "r²SCAN", "program": "dft", "known_error": "In our tests its isomer shifts missed 27 measured ones by 0.12 mm/s on average, and its splittings were typically a quarter off, and too large for tin(II)."}, "notes": ["The parameters are for atoms at rest. Velocities are for the γ ray of 23.87 keV. The splitting has the sign of eQVzz, for the excited level's tabulated quadrupole moment Q of −132 mb (Stone, IAEA, INDC(NDS)-0833, 2021).", "The isomer shift is against CaSnO₃ or SnO₂, from the density at the nucleus by a straight line that is fitted to the measured shifts of 27 sites. How well it ranks similar crystals hasn't been tested.", "Spin–orbit coupling is left out, which can move the gradients at and beside Sn. In our tests it moved some heavy elements' by next to nothing, and Bi's in Bi₂Se₃ by over half."], "caution": "The crystal's structure or ground state is in some doubt; see the notes after the results.", "values": {"sites": {"Sn": {"isomer_shift_mm_per_s": 1.83, "quadrupole_splitting_mm_per_s": 0.76, "Vzz_1e21_V_per_m2": -9.04, "asymmetry": 0.24, "Vzz_axis": "along c"}}}, "structure": {"cell": {"a": 4.68, "b": 6.017, "c": 9.995}, "sites": [["Ba", "4i", 0, 0, 0.3007], ["Pd", "4g", 0, 0.2551, 0], ["Sn", "2b", 0, 0.5, 0.5]], "relaxed_in": "r²SCAN", "starting_structure": "a calculated one from the Alexandria database"}, "ground_state": {"method": "r²SCAN", "program": "dft", "energy_above_hull_meV_per_atom": 56, "magnetic_order": "none"}, "notes_on_the_results": {"notes": ["By Löwdin's projections, Sn's valence shell holds 1.36 s and 2.90 p electrons, of which the p orbital along the axis of Vzz holds 1.08 electrons, and the two across it 0.91 each on average. These counts move charge from anions to cations, so they compare only between sites with like neighbours, and to about 0.03 electron. In our tests an imbalance of under 0.2 electron followed the gradient poorly. In a few test crystals an s electron was worth about +3.6 mm/s of shift, and a p electron −0.4.", "The remaining notes are on the crystal's structure and ground state.", "The crystal lies 56 meV per atom above another structure of this formula, one built by analogy with a form of Sr₂Pd₂Al, in space group Fdd2."]}, "run_times": {"this_property": ["r²SCAN single point with electric field gradients (5 atoms, 3,240 k-points): 15 s on 16 vCPUs (Intel Xeon).", "r²SCAN single point with electric field gradients (5 atoms, 1,536 k-points): 21 s on 4 vCPUs (AMD EPYC).", "r²SCAN single point (5 atoms, 768 k-points): 25 s on 4 vCPUs (AMD EPYC).", "Together these used 7.1 vCPU-minutes."]}}